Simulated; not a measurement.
{"formula": "CsNa4Br5", "space_group": "C2/m", "property": "effective masses", "method": {"name": "r²SCAN+rVV10 without spin–orbit coupling or phonons, as the bare bands' conductivity masses, averaged over each edge's carriers at 300 K", "program": "The DFT code and BoltzTraP2 26.3.1", "known_error": "We have no test on bands as narrow as its holes', whose masses depend strongly on the functional, and whose real carriers often hop as small polarons, while in our tests the electrons' masses of 12 semiconductors were 8% off HSE06's."}, "notes": ["A carrier's mass is the harmonic mean over directions.", "The distance to the next band is the least at one k-point, among the states within 0.1 eV of the edge.", "The remaining notes are on the crystal's structure and ground state.", "The gap of a halide in r²SCAN+rVV10 is typically 25 to 35% too narrow, by our tests."], "values": {"electron_mass_mₑ": 0.37, "electron_masses_by_direction_mₑ": {"along b": 0.35, "at 6° from the normal to the ab plane": 0.37, "at 6° from a": 0.39}, "electron_density_of_states_mass_mₑ": 0.37, "effective_density_of_conduction_states_at_300_K_per_cm3": 5.5e+18, "conduction_bottom_at": "Γ", "distance_to_the_next_conduction_band_eV": 1.31, "hole_mass_mₑ": 4.2, "hole_masses_by_direction_mₑ": {"along b": 2.7, "at 11° from c": 5.5, "at 11° from the normal to the bc plane": 6.3}, "hole_density_of_states_mass_mₑ": 5.0, "effective_density_of_valence_states_at_300_K_per_cm3": 2.8e+20, "valence_top_at": "Γ", "distance_to_the_next_valence_band_eV": 0.0}, "structure": {"cell": {"a": 14.057, "b": 4.269, "c": 11.438, "beta": 118.1}, "sites": [["Cs", "2a", 0, 0, 0], ["Na", "4i", 0.1878, 0, 0.7551], ["Na", "4i", 0.4039, 0, 0.5951], ["Br", "2c", 0, 0, 0.5], ["Br", "4i", 0.2074, 0, 0.3288], ["Br", "4i", 0.3903, 0, 0.1462]], "relaxed_in": "r²SCAN+rVV10", "starting_structure": "a calculated one from the Alexandria database"}, "ground_state": {"method": "r²SCAN+rVV10", "program": "dft", "energy_above_hull_meV_per_atom": 54, "magnetic_order": "none"}, "run_times": {"this_property": ["r²SCAN+rVV10 single point with band energies, 6 runs (10 atoms, 36 k-points): from 4 s (bands at 56 k-points) to 20 s (bands at 276 k-points) on 16 vCPUs, summing to 61 s.", "BoltzTraP2, band interpolation and Boltzmann transport (10 atoms, 9 bands, 628 irreducible k-points): 28 s on 4 vCPUs (Intel Xeon).", "Together these used 18 vCPU-minutes."]}}